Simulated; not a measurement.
{"formula": "LaRuGa2", "space_group": "Pnma", "property": "orbital make-up of the electronic states", "method": {"name": "r²SCAN, with Löwdin's projections of the states", "program": "our DFT code", "known_error": "In our tests on 61 crystals, our DFT code and VASP agreed within 0.05 eV on a centre and 1 point on a share nine times in ten, but another choice of orbitals often changes a share by 10 to 60% of itself, and typically moves a centre by 0.1 eV, or by 0.3 for an early metal's d and 0.7 for a metal's p."}, "notes": ["Our DFT code projects the states on free atoms' orbitals, made orthogonal by Löwdin's method, and our own script averages over energy, so counts and shares are approximate.", "A shell's centre is the mean energy of the middle 80% of its filled states, over all its element's atoms, and its marks are the means around their 10% and 90% points. Its count includes its share of the bonds, so a formally empty shell has one too.", "Energies are from the Fermi level, and states are counted down to −12 eV, or −17 for La 5d, Ga 4s and Ga 4p. A shell may have gaps between its marks, so its centre is a mean and needn't be a level. Weight in a distant band can pull a mark far out, and the centre too.", "Densities of states are of both spins, and are converged to about 5%, except beside narrow peaks and in dips. Those at the Fermi level are averaged over about 0.1 eV, so beside a steep edge they take in its tail.", "The rest of the states lies in shells that aren't named, such as most elements' outer s, or in no orbital, as between the atoms. Most metals' empty p shells aren't projected on, so their neighbours' counts and shares take in part of that weight.", "The d shell of La is wide enough to take in part of the neighbours' states, so its weight in the filled states and at the Fermi level can be too high.", "The f shell of La is empty in the free atom, so its count is mixed in from other states, and its weight in the filled states and at the Fermi level depends much on the projection."], "structure": {"cell": {"a": 7.519, "b": 6.766, "c": 6.253}, "sites": [["La", "4c", 0.0409, 0.25, 0.1028], ["Ru", "4c", 0.3481, 0.25, 0.8439], ["Ga", "8d", 0.1467, 0.0594, 0.5862]], "relaxed_in": "r²SCAN", "starting_structure": "a calculated one from the Open Quantum Materials Database"}, "values": {"filled_shells": {"La 5d": {"electrons_per_atom": 2.1, "centre_eV": -2.55, "lower_mark_eV": -6.7, "upper_mark_eV": -0.6}, "La 4f": {"electrons_per_atom": 0.2, "centre_eV": -1.74, "lower_mark_eV": -4.2, "upper_mark_eV": -0.4}, "Ru 4d": {"electrons_per_atom": 7.4, "centre_eV": -2.26, "lower_mark_eV": -4.2, "upper_mark_eV": -1.0}, "Ga 4s": {"electrons_per_atom": 1.0, "centre_eV": -6.99, "lower_mark_eV": -8.9, "upper_mark_eV": -3.6}, "Ga 4p": {"electrons_per_atom": 2.0, "centre_eV": -3.02, "lower_mark_eV": -7.0, "upper_mark_eV": -0.8}}, "states_at_the_fermi_level_per_eV_per_atom": 0.21, "mean_states_per_eV_per_atom_in_ranges_from_the_fermi_level": {"−1.5 to 0 eV": 0.55, "−0.3 to 0 eV": 0.27, "0 to 0.3 eV": 0.28, "0 to 1.5 eV": 0.61}, "shares_at_the_fermi_level_percent": {"Ru 4d": 32, "Ga 4p": 31, "La 5d": 25, "La 4f": 5, "Ga 4s": 2, "the rest": 5}, "states_at_the_fermi_level_per_eV_per_atom_of_its_element": {"La 5d": 0.21, "La 4f": 0.046, "Ru 4d": 0.28, "Ga 4s": 0.008, "Ga 4p": 0.13}}, "ground_state": {"method": "r²SCAN", "program": "our DFT code", "energy_above_hull_meV_per_atom": 0, "magnetic_order": "none"}, "notes_on_the_results": {"notes": ["Within 1.5 eV of the Fermi level the density of states, per eV and atom and averaged over about 0.1 eV, is highest (0.87) at the lower end of that range. Within 1.5 eV of the Fermi level it is lowest (0.18) at +0.05 eV."]}, "run_times": {"this_property": ["Our DFT code, r²SCAN single point with density of states (16 atoms, 180 k-points, 990-point k-mesh for the density of states): 57 s on 16 vCPUs (AMD EPYC)."]}}